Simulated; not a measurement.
{"formula": "ZrO2", "space_group": "Pbca", "property": "Seebeck coefficient against doping and temperature", "of": {"carriers": "holes"}, "method": {"name": "Boltzmann equation at a constant relaxation time, on r²SCAN's bands with spin–orbit coupling", "program": "The DFT code and BoltzTraP2 26.3.1", "known_error": "In our only tests with gaps over 1 eV in r²SCAN, on three oxides and TiCoSb, whose gaps reach 2.2 eV, it fell short of all 14 measured coefficients, typically by a third. Our checks add no k-points between the lines that a note describes, so a value can occasionally be off by several times what they show, above all where many bands cross near an edge, as in a supercell."}, "notes": ["Each mass is that of one parabolic band with as many holes and the same conductivity or Seebeck coefficient.", "While one sign of carrier conducts, the coefficient depends on how the relaxation time changes with energy, and not on its length. The second set of values has scattering in proportion to the density of states, which in doped crystals missed measurements by more, nearly always falling short, and sometimes had the wrong sign.", "Doping only moves the Fermi level in the static crystal's bands, which is crude at 10²¹ per cm³. Phonon drag and polarons are left out, and whether the crystal can be so doped or so heated isn't calculated.", "The remaining notes are on the crystal's structure and ground state.", "A crystal with this formula and space group has been made, but this one began from another, predicted structure, and needn't have the same arrangement of atoms.", "The gap in r²SCAN is typically 20 to 30% too narrow, by our tests."], "caution": "Some of these results are doubtful; see the notes after them.", "structure": {"cell": {"a": 5.206, "b": 5.327, "c": 10.224}, "sites": [["Zr", "8c", 0.0413, 0.1583, 0.1381], ["O", "8c", 0.1721, 0.6636, 0.5322], ["O", "8c", 0.2481, 0.5877, 0.7751]], "relaxed_in": "r²SCAN", "starting_structure": "a calculated one from the Alexandria database"}, "values": {"net_doping_per_cm3": [1e+18, 1e+19, 1e+20, 1e+21], "seebeck_coefficient_microvolt_per_K": {"300 K": [683, 485, 288, 101], "600 K": [746, 547, 349, 151], "900 K": [779, 581, 382, 184]}, "seebeck_coefficient_with_scattering_by_density_of_states_microvolt_per_K": {"300 K": [647, 450, 260, 100], "600 K": [731, 533, 336, 142], "900 K": [761, 562, 364, 164]}, "seebeck_coefficient_by_axis_microvolt_per_K": {"a": {"300 K": [688, 490, 293, 99], "600 K": [744, 546, 347, 147], "900 K": [775, 576, 378, 178]}, "b": {"300 K": [686, 488, 292, 107], "600 K": [751, 553, 355, 156], "900 K": [782, 583, 384, 184]}, "c": {"300 K": [612, 414, 219, 57], "600 K": [699, 501, 305, 138], "900 K": [816, 618, 424, 269]}}, "conductivity_over_relaxation_time_1e18_per_ohm_m_s": {"300 K": [0.0099, 0.099, 1.0, 11], "600 K": [0.01, 0.1, 1.0, 10], "900 K": [0.01, 0.1, 1.0, 9.8]}, "conductivity_over_relaxation_time_by_axis_1e18_per_ohm_m_s": {"a": {"300 K": [0.017, 0.17, 1.7, 18], "600 K": [0.017, 0.17, 1.7, 17], "900 K": [0.017, 0.17, 1.7, 16]}, "b": {"300 K": [0.011, 0.11, 1.2, 13], "600 K": [0.012, 0.12, 1.2, 13], "900 K": [0.012, 0.12, 1.2, 12]}, "c": {"300 K": [0.0018, 0.018, 0.17, 0.91], "600 K": [0.0011, 0.011, 0.11, 0.83], "900 K": [0.001, 0.01, 0.1, 0.98]}}, "fermi_level_below_the_valence_band_top_eV": {"300 K": [-0.14, -0.08, -0.01, 0.08], "600 K": [-0.33, -0.21, -0.08, 0.07], "900 K": [-0.53, -0.35, -0.17, 0.04]}, "conductivity_mass_in_electron_masses": {"300 K": [2.8, 2.8, 2.8, 2.7], "600 K": [2.7, 2.7, 2.7, 2.7], "900 K": [2.8, 2.8, 2.8, 2.9]}, "seebeck_mass_in_electron_masses": {"300 K": [4.3, 4.3, 4.3, 3.6], "600 K": [3.5, 3.5, 3.5, 3.1], "900 K": [3.0, 3.0, 3.0, 2.8]}, "highest_power_factor_over_relaxation_time_1e10_W_per_m_K2_s": {"300 K": 13, "600 K": 24, "900 K": 33}, "doping_at_that_power_factor_per_cm3": {"300 K": 5e+20, "600 K": 8e+20, "900 K": 1e+21}, "seebeck_coefficient_at_that_power_factor_microvolt_per_K": {"300 K": 156, "600 K": 170, "900 K": 184}, "gap_of_these_bands_eV": 4.11}, "ground_state": {"method": "r²SCAN", "program": "dft", "energy_above_hull_meV_per_atom": 9, "magnetic_order": "none"}, "notes_on_the_results": {"notes": ["The bands have a gap of 4.11 eV, against a gap of 4.11 eV without spin–orbit coupling.", "Within 0.3 eV of their top, the valence bands have maxima at Γ (one valley) and at the zone-boundary point k = (0, 0, 0.5) (one valley, 0.04 eV lower). Here k is in the reciprocal axes of the conventional cell. Valleys with a barrier of under 15 meV between them count as one. Where two bands cross, the interpolation can make the crossing look like a valley.", "The sums count the calculated bands' states within 1.2 eV of the band edges, with BoltzTraP2's limit on the Fermi function's argument (fd._FD_XMAX) set to 60. For the second set, our script finds the mean squared velocity at each energy in bins of 0.005 meV, on up to eight randomly shifted k-meshes.", "BoltzTraP2 interpolated the bands from 317 k-points that symmetry leaves distinct, and misses further points near the edges by about 1 meV. The crystal's lattice planes lie up to 10.2 Å apart, so each k-point near a band edge was put on a line of 12 across the zone, at right angles to those planes. As a check, the sums were repeated with lines of half as many, and with a Fourier series that is smoother from one line to the next, each time with other random shifts. That changes the given tables of Seebeck coefficients and conductivities by 5% or less, with a coefficient's size taken as at least 86 μV/K and at most 500.", "The values without an axis are for grains of all orientations side by side. It can conduct under 5% as well along c as it does at best, so the coefficient there is of little use.", "The highest power factor is sought among the dopings of 10¹⁷ to 10²¹ per cm³ that give the coefficient the carriers' own sign, and leave the Fermi level within 0.5 eV of the gap. At 900 K it is still rising at one of those limits.", "The remaining notes are on the crystal's structure and ground state.", "The crystal lies 9 meV per atom above another structure of this formula, a measured one (COD 2300296) in space group P2_1/c."]}, "run_times": {"this_property": ["r²SCAN+SOC single point with band energies, 3 runs (24 atoms, 36 k-points): from 26 s (bands at 36 k-points) to 45 s (bands at 79 k-points) on 16 vCPUs (Intel Xeon), summing to 1.7 min.", "r²SCAN+SOC single point with band energies, 2 runs (24 atoms, 36 k-points, bands at 111 k-points): 98 s to 1.8 min each on 16 vCPUs (Intel Xeon).", "BoltzTraP2, band interpolation and Boltzmann transport, 3 runs (24 atoms, 21 bands): from 22 s (200 irreducible k-points) to 23 s (317 irreducible k-points) on 4 vCPUs (Intel Xeon), summing to 68 s.", "BoltzTraP2, band interpolation and search for valleys (24 atoms, 21 bands, 101 irreducible k-points): 2 s on 4 vCPUs (Intel Xeon).", "Together these used 87 vCPU-minutes."]}}